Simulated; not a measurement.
{"formula": "GaAlTe3", "space_group": "Cc", "property": "point defect", "of": {"defect": "Ga vacancy"}, "method": {"name": "HSE06 supercell at one k-point, with the atoms held where r²SCAN+rVV10 left them after a search in PBEsol, and corrected for its size", "program": "VASP 6.6.1, with our DFT code for the band gap and the permittivities, and pydefect 0.10.1 for the correction", "known_error": "This sort of defect wasn't checked systematically, but donors' levels deeper than 0.1 eV were 0.3 eV from measured ones on average, and anion vacancies' 0.5 eV; it binds localised holes less deeply than our study in r²SCAN, by up to 2 eV in the widest gaps."}, "notes": ["Charges from +1 to −3 were calculated, in a supercell of 50 atoms whose images lie 11.7 Å apart. There, at one mean-value k-point, away from Γ, VASP relaxed 33 defect structures with PBEsol, and then, with r²SCAN+rVV10, the best at each charge that the defect held. A relaxation stops, often at its first step in the second functional, once it is predicted to gain under 4 meV more in the first or 8 meV in the second, and that gain is counted. One that runs out of steps may have up to 50 meV left. The size correction (after Kumagai and Oba) uses a static permittivity of 10.7 to 13.4 by axis.", "Only the nearest neighbours are listed, so longer bonds may be left out.", "The remaining notes are on the crystal's structure and ground state.", "Without spin–orbit coupling, a narrow gap in r²SCAN+rVV10 of a compound of Sb, Te, Hg or Tl can be too wide as well as too narrow.", "With spin–orbit coupling a gap in r²SCAN+rVV10 is usually too narrow, so it needn't be nearer the real one than the gap without."], "caution": "Some of these results are doubtful; see the notes after them.", "values": {"host_band_gap_eV": 1.4, "stable_charges": [1, -1, -2, -3], "further_charges_may_be_stable": true, "transition_levels": [{"charges": "+1/-1", "above_valence_band_eV": 0.46, "below_conduction_band_eV": 0.94}, {"charges": "-1/-2", "above_valence_band_eV": 0.94, "below_conduction_band_eV": 0.46}, {"charges": "-2/-3", "above_valence_band_eV": 1.21, "below_conduction_band_eV": 0.2}]}, "structure": {"cell": {"a": 7.243, "b": 12.686, "c": 7.218, "beta": 108.55}, "sites": [["Ga", "4a", 0, 0.2505, 0], ["Al", "4a", 0.0284, 0.0866, 0.5042], ["Te", "4a", 0.3623, 0.4225, 0.6183], ["Te", "4a", 0.3894, 0.2375, 0.1119], ["Te", "4a", 0.3994, 0.083, 0.6456]], "relaxed_in": "r²SCAN+rVV10", "starting_structure": "a calculated one, made by putting other elements into a structure from the Materials Project or the Crystallography Open Database and relaxing it with the learned potential PET-OMat"}, "ground_state": {"method": "r²SCAN+rVV10", "program": "our DFT code", "energy_above_hull_meV_per_atom": 2, "magnetic_order": "none"}, "notes_on_the_results": {"notes": ["VASP then ran HSE06 on six of the defect's structures and on the perfect cell, with the atoms held. Those are the states that were stable in r²SCAN or might become so, and the hybrid hasn't tested any other charge. The valence-band top is the perfect cell's highest level, moved by r²SCAN's step from its k-point to the true top, and the gap of 1.4 eV is HSE06's by our DFT code. These values leave out spin–orbit coupling, which narrows the ground state's gap by 0.15 eV.", "As the Fermi level rises through the gap, the defect's charge goes from +1 to −1, then −2, then −3. (+1/−1) lies 0.46 eV above the valence-band top and 0.94 eV below the conduction-band bottom. It takes more than one electron at once, but there the charge 0 lies 0.00 eV higher, so near that a negative U isn't shown. (−1/−2) lies 0.94 eV above the valence-band top and 0.46 eV below the conduction-band bottom. (−2/−3) lies 1.21 eV above the valence-band top and 0.20 eV below the conduction-band bottom.", "Counting from the valence-band top, the study from r²SCAN+rVV10's energies, in the same gap, has (+1/0) at 0.29 eV; (0/−1) at 0.48 eV; (−1/−2) unsettled at 0.68 eV; (−2/−3) at 1.29 eV. That study's energy at a charge of −2 isn't plain r²SCAN's, whose self-interaction tends to spread a carrier. The trapped hole's energy is taken from its orbital, as calculated in the same structure without that carrier.", "At a charge of −3, its 4 nearest Te (at first 2.57 to 2.68 Å away) move about 0.15 Å inwards. At a charge of −2, with one unpaired electron and 69% of the atoms' spin on one Te, its 4 nearest Te (at first 2.57 to 2.68 Å away) move by up to 0.2 Å inwards. At a charge of −1, one Te atom nearby moves 1.2 Å towards the site, and then has 1 Al at 2.58 Å and 1 Te at 2.97 Å. At a charge of +1, one Te atom nearby moves 1.9 Å towards the site, and then has 1 Al at 2.73 Å and 2 Te at 2.87 to 3.24 Å, and 4 atoms have between them formed 3 Te–Te bonds of 2.87 to 3.24 Å.", "With self-interaction taken out, the study in r²SCAN traps a hole 1.29 eV from the valence-band top, at a charge of −2. Methods can differ by half an eV or more on such a carrier, even on one structure.", "At a charge of −1 or above, the vacancy's holes can bond the anions around it in many ways. So further starting structures brought those anions together, or moved one towards the empty site. The most promising new structures, if any, were also relaxed in r²SCAN+rVV10, and count where it finds them clearly lower. A still lower one isn't ruled out. That near the conduction-band bottom, and at so high a charge, (−2/−3) may not lie in the gap at all, given the error of the correction for the cell's size."]}, "run_times": {"this_property": ["Our DFT code, r²SCAN single point, 2 runs (10 atoms): 13 s (36 k-points) and 28 s (5×5×5 k-mesh) on 4 vCPUs.", "Our DFT code, r²SCAN single point with band energies (10 atoms, 36 k-points, bands at 79 k-points): 13 s on 16 vCPUs (AMD EPYC).", "Our DFT code, r²SCAN single point with band energies, 3 runs (10 atoms, 36 k-points): from 18 s (bands at 10 k-points) to 29 s (bands at 45 k-points) on 4 vCPUs (AMD EPYC), summing to 69 s.", "Our DFT code, HSE06 single point with band energies (10 atoms, 60 k-points, bands at 4 k-points): 3.8 min on 16 vCPUs (Intel Xeon).", "Our DFT code, r²SCAN single point with band energies (10 atoms, 4×4×4 k-mesh, bands at 4 k-points): 19 s on 4 vCPUs (Intel Xeon).", "Our DFT code, r²SCAN DFPT Γ-point phonons, permittivity and Born charges with their ground state (10 atoms, 80 k-points, 7×7×7 k-mesh for the density and further k-points of its own for the field's response): 6.0 min on 16 vCPUs (Intel Xeon).", "pydefect, finite-size charge corrections, 51 runs: 1 to 4 s each on 4 vCPUs (AMD EPYC), summing to 2.0 min.", "Its runs, timed or not, include those on the perfect crystal, and the semilocal search for the defect's structures."]}}